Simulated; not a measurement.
{"film": "amorphous In–Ga–Zn oxide (In:Ga:Zn = 4:2:3)", "defect": "one added H", "method": "Plane-wave PAW DFT in VASP 6.6.1, with the potentials In_d, Ga_d_GW, Zn, O and H, at 450 eV, in a periodic amorphous cell of about 72 metal atoms, made self-consistent at the one k-point (¼, ¼, ¼). Each run begins with a rough one in PBEsol, which in a charged cell gives a BRMIX warning, as it starts from neutral atoms. Every run is a single point at a structure that r²SCAN relaxed in our DFT code, in a cell that a learned potential had quenched. A defect's structure is a minimum from a search about one site. It needn't be the lowest there, nor its charge the stable one. The cell has one defect for about 100 O, and a uniform background cancels any charge. Its O are matched to the perfect film's by the least movement, which also names any vacant site, and a distance from the defect is from the nearest of that site and its H. r²SCAN and LAK are meta-GGAs, and HSE06 is a screened hybrid. A quadrupole coupling, as NMR sees it, is C_Q = eQV_zz/h, where V_zz is the largest principal value in size of the electric field gradient at the nucleus, with the atoms at rest and no spin. η is that tensor's asymmetry, from 0 to 1, and near 1 the sign of C_Q means little. Q is 2.85783 for ²H, −25.58 for ¹⁷O, 772 for ¹¹⁵In, 107 for ⁷¹Ga and 122 for ⁶⁷Zn, in mb (Pyykkö, Mol. Phys. 116, 1328, 2018), the last good to 8%. The cores are frozen, so their polarisation is left out. The atoms described are any H, any hydroxyl's O, the nearest metal to any H on metal and, where electrons are trapped, the nearby metal or pair of metals whose spheres gain most s electrons in r²SCAN. Beside an H, those must also match the metals that hold the electrons in our DFT code. If that leaves no O or no metal, the most changed one is added, which is that within 4 Å whose 1s level the defect moves most, up or down. In, Ga and Zn count as bonded to O within 2.65, 2.35 and 2.5 Å, and to H within 2.45, 2.2 and 2.25, and H to O within 1.3.", "film's_making": "The film is modelled by 6 cubic, periodic and stoichiometric cells of 168 atoms, with no surface and no hydrogen of their own. A learned potential cooled each from a melt, at 10 K/ps from 1,900 to 700 K, at no pressure. 2 more of this film's cells were dropped for beginning to crystallise. r²SCAN relaxed the cells to zero pressure, though a cube keeps a shear stress of about 1 GPa, and aged them: it put a vacancy (neutral, and +2) or a proton at each O, or a hydride beside each metal atom, relaxed, undid that and relaxed again, and kept any form that was over 0.04 eV lower with no O–O or metal–metal bond. A wider search can still find lower ones. A sputtered or ALD film isn't made so, and its structure may differ.", "known_errors": "Against PySCF's r²SCAN with all electrons in 11 small molecules, the gradients at In, Ga and Zn were on average 10 to 12% too small with the usual potentials, and 2 to 4% with semicore ones, which free the next s and p shells. With either they were about 4% too small at O, and 3% too large at H. In four cells of amorphous InGaZnO₄, semicore potentials raised In's by 10%, Ga's by 9% and Zn's by 4%. No value here is corrected for that. In five defects' cells with the usual potentials, a cutoff of 600 eV or four k-points moved an element's in r²SCAN by under 1% on average. No larger cell was tried, and no second code has repeated a film.", "lab_check": "Against seven measured couplings of Zn, Ga and O in crystalline oxides and hydroxides, r²SCAN's median miss was 20%, which misses our bar of 15%, LAK's 20% and HSE06's 18%. r²SCAN's were 20 to 26% too small at three Ga, 43% at the one Zn, and up to 17% too large at three O. With semicore potentials, which we tried afterwards, its median miss was 18%. We found none at In or H, or in a film.", "series": "Quadrupole couplings: added H atoms in amorphous In–Ga–Zn oxide (In:Ga:Zn = 4:2:3)", "cell": {"name": "cell 5, site 72", "atoms_with_no_defect": "In32 Ga16 Zn24 O96", "side_Å": 12.91, "film's_density_g/cm³": 6.04}, "charge": "−1", "hydrogen_is": "H on metal", "atoms_within_4_Å_of_the_defect_or_described_below,_by_their_numbers_in_this_cell,_xyz_in_Å": "H 168: 0.00 0.00 0.00; Zn 66: -1.71 0.05 0.44; In 1: 1.60 -0.96 -0.03; O 101: 2.00 0.57 1.58; O 87: -2.18 0.81 -1.25; O 159: -1.23 0.09 2.40; O 112: 0.72 -2.00 -1.67; O 140: -1.77 -2.09 0.39; O 72: 2.49 0.24 -1.48; Zn 62: 0.23 -0.51 -2.90; O 165: 0.95 -2.18 1.89; Zn 52: -1.00 -1.86 2.24; In 24: 0.51 1.22 2.86; O 144: -0.17 2.79 1.63; Zn 53: -0.55 -3.16 -0.66; O 139: 0.37 1.40 -3.01; In 11: 1.92 2.27 -1.80; O 138: 0.14 3.60 -1.10; In 14: -1.62 2.12 -2.81; Ga 41: 0.95 3.81 0.57; O 137: -3.82 -0.28 1.03; O 125: 3.54 -1.63 0.81; O 116: 2.55 3.07 0.08", "about_this_form": ["This form came from a search for H on metal, which usually isn't the lowest at this charge: in r²SCAN a hydroxyl beside a metal–metal bond is often lower."], "nuclei": [{"nucleus": "²H of atom 168", "is": "an H on metal", "neighbours_(and_how_many_O_each_metal_has)": "Zn at 1.76 Å (4 O), In at 1.87 Å (5 O); nearest O at 2.61 and 2.64 Å", "C_Q_MHz": {"r²SCAN": 0.064, "LAK": 0.066, "HSE06": 0.067}, "η": {"r²SCAN": 0.09, "LAK": 0.09, "HSE06": 0.09}}, {"nucleus": "¹⁷O of atom 112", "is": "the most changed O within 4 Å", "neighbours_(and_how_many_O_each_metal_has)": "Zn at 1.93 Å (4 O), Zn at 1.99 Å (4 O), Zn at 2.00 Å (4 O), In at 2.14 Å (5 O)", "from_the_defect_Å": 2.71, "in_the_perfect_film": "Zn at 2.00 Å (4 O), Zn at 2.00 Å (4 O), Zn at 2.01 Å (4 O), In at 2.08 Å (5 O)", "moved_from_there_Å": 0.09, "in_the_perfect_film_in_r²SCAN": {"C_Q_MHz": -2.02, "η": 0.84}, "C_Q_MHz": {"r²SCAN": 1.7, "LAK": 1.73, "HSE06": 1.64}, "η": {"r²SCAN": 0.65, "LAK": 0.47, "HSE06": 0.78}}, {"nucleus": "⁶⁷Zn of atom 66", "is": "the nearest metal to an H on metal", "neighbours": "O at 1.91, 2.02, 2.14 and 2.22 Å; H at 1.76 Å; nearest metal Zn at 2.72 Å", "from_the_defect_Å": 1.76, "in_the_perfect_film": "O at 1.88, 1.94, 2.04 and 2.15 Å; nearest metal Zn at 2.78 Å", "moved_from_there_Å": 0.29, "in_the_perfect_film_in_r²SCAN": {"C_Q_MHz": -29.3, "η": 0.43}, "C_Q_MHz": {"r²SCAN": -22.7, "LAK": -23.1, "HSE06": -23.7}, "η": {"r²SCAN": 0.62, "LAK": 0.68, "HSE06": 0.64}}], "other_atoms_within_4_Å": {"columns": "the atom (and its neighbours), its distance from the defect in Å, C_Q in MHz in the perfect film in r²SCAN, the same here in r²SCAN, LAK and HSE06, and η here in r²SCAN", "rows": ["In 1 (5 O and 1 H, was 5 O) 1.87 306 113 111 120 0.72", "O 101 (In4) 2.61 2.54 3.11 2.97 3.21 0.80", "O 87 (In2Zn) 2.64 4.89 4.88 4.40 5.16 0.44", "O 159 (In2Zn2) 2.70 -1.52 -1.37 -1.22 -1.45 0.69", "O 140 (Zn4) 2.77 2.42 2.67 2.48 2.77 0.87", "O 72 (In3) 2.91 4.44 3.79 3.52 4.02 0.42", "Zn 62 (4 O) 2.95 -18.5 -20.4 -20.8 -21.3 0.18", "O 165 (In2GaZn) 3.04 -2.33 2.60 2.44 2.73 0.86", "Zn 52 (4 O) 3.08 -15.2 -13.5 -13.6 -13.9 0.32", "In 24 (5 O) 3.16 -204 -225 -225 -238 0.80", "O 144 (InGa2) 3.24 4.92 5.07 4.70 5.28 0.24", "Zn 53 (4 O) 3.27 -15.3 -14.6 -14.8 -15.2 0.28", "O 139 (In2Zn2) 3.34 1.93 1.84 1.67 1.97 0.56", "In 11 (6 O) 3.48 -168 171 170 179 0.77", "O 138 (InGa2) 3.76 5.41 5.43 5.05 5.65 0.43", "In 14 (5 O) 3.87 162 178 178 187 0.32", "Ga 41 (4 O) 3.97 13.0 13.7 13.7 14.2 0.45", "O 137 (GaZn2) 3.97 -4.31 4.26 -4.07 -4.43 1.00", "O 125 (In3) 3.98 4.95 5.11 4.76 5.37 0.76", "O 116 (In2Ga) 4.00 3.78 3.65 3.42 3.84 0.28"]}, "run_times": ["r²SCAN ground state, with core levels and field gradients, in VASP, 2 runs (168 to 169 atoms): 466 to 657 s each on 16 vCPUs (AMD EPYC).", "LAK ground state, with core levels and field gradients, in VASP (169 atoms): 940 s on 16 vCPUs (AMD EPYC).", "HSE06 ground state, with core levels and field gradients, in VASP (169 atoms): 2,703 s on 16 vCPUs (Intel Xeon)."]}